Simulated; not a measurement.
{"material": "amorphous Ti₇₅La₂₅ oxide", "nominal_atomic_percent": {"La": 8.7, "O": 65.22, "Ti": 26.09}, "how_its_cells_were_made": "The learned potential PET-MAD-S 1.6 cooled 6 melts of about 100 atoms (starting temperature 3300 to 3700 K) at 73 to 80 K/ps, with its pressure corrected to DFT's, to 45% of their starting temperature, and then to 300 K in a few ps. VASP, in r²SCAN+rVV10 without spin, then relaxed each glass's atoms and volume at 0 K. Springs kept the hot anions from pairing. So fast a quench leaves more disorder than a real glass has, and the composition may really crystallise or unmix.", "cell": "Number 1 of 6. One cell's values scatter about the glass's.", "atoms_in_the_cell": {"La": 8, "O": 64, "Ti": 26}, "structure": {"method": "A learned potential's quench, last relaxed in r²SCAN+rVV10 by our DFT code.", "cubic_cell_side_angstrom": 10.622, "positions_angstrom": {"La": [[4.49, 6.12, 4.68], [9.75, 5.75, 9.08], [8.45, 0.07, 1.31], [8.01, 5.69, 2.98], [3.37, 9.6, 9.63], [3.11, 6.09, 0.56], [6.86, 1.11, 8.46], [0.23, 2.0, 8.36]], "O": [[0.44, 5.54, 7.06], [8.15, 4.9, 0.46], [4.51, 1.31, 9.52], [2.2, 1.5, 0.44], [8.84, 1.09, 3.91], [5.91, 1.57, 3.9], [0.07, 9.99, 3.92], [2.42, 2.37, 7.62], [5.23, 0.86, 1.46], [6.07, 7.13, 3.17], [1.49, 5.84, 9.42], [3.88, 2.54, 2.46], [8.64, 2.71, 7.9], [2.27, 4.34, 2.15], [2.57, 8.95, 4.46], [8.32, 5.13, 7.13], [8.42, 10.06, 9.49], [9.43, 8.19, 2.3], [3.51, 5.03, 7.53], [5.9, 9.42, 8.95], [7.19, 1.77, 5.98], [6.32, 4.18, 6.02], [1.97, 8.44, 0.93], [4.66, 9.47, 3.35], [2.88, 6.86, 2.94], [5.83, 4.15, 8.65], [0.77, 10.52, 9.26], [8.36, 8.18, 7.7], [3.44, 3.75, 10.01], [3.4, 9.97, 7.14], [9.92, 8.02, 9.96], [5.94, 4.38, 3.29], [8.78, 4.05, 4.54], [8.22, 7.35, 4.78], [10.03, 4.25, 2.35], [3.55, 1.41, 4.77], [1.28, 8.32, 8.02], [7.05, 6.41, 9.13], [10.04, 2.29, 5.68], [1.36, 0.28, 6.08], [3.63, 7.35, 9.1], [4.79, 2.09, 7.01], [3.94, 3.86, 4.88], [4.36, 8.48, 1.15], [7.15, 8.54, 0.7], [1.54, 4.75, 4.49], [8.11, 1.96, 10.41], [10.08, 1.88, 1.65], [9.74, 0.06, 7.27], [10.47, 6.51, 3.9], [6.33, 9.79, 5.87], [10.32, 3.64, 9.99], [7.09, 9.88, 3.06], [8.69, 9.67, 5.29], [2.56, 6.99, 6.1], [6.04, 6.94, 6.44], [1.06, 2.15, 3.49], [0.52, 6.37, 1.22], [0.13, 10.13, 1.18], [7.89, 2.85, 2.33], [5.46, 5.96, 0.71], [0.29, 8.11, 5.71], [5.7, 3.3, 0.59], [2.6, 10.61, 2.49]], "Ti": [[6.41, 4.95, 10.37], [2.01, 8.95, 6.08], [4.0, 2.21, 0.36], [1.11, 0.93, 1.78], [10.15, 0.39, 5.41], [2.37, 6.59, 8.09], [0.11, 8.2, 0.96], [5.96, 8.56, 2.15], [4.28, 0.63, 3.05], [9.77, 8.39, 4.17], [3.91, 3.5, 8.27], [5.36, 2.73, 5.39], [7.21, 0.2, 4.65], [9.7, 2.71, 3.61], [0.8, 5.36, 2.69], [0.9, 6.21, 5.53], [7.43, 8.28, 6.15], [3.02, 8.66, 2.57], [10.31, 9.37, 8.5], [2.58, 3.26, 3.66], [6.08, 2.89, 2.36], [7.32, 8.54, 9.44], [9.1, 3.2, 0.63], [8.29, 3.31, 6.25], [6.62, 5.51, 7.49], [3.06, 1.02, 6.5]]}}, "density": {"method": "The volume that VASP's r²SCAN+rVV10 gave after the learned potential's quench.", "known_error": "It was 4% from the measured density (root mean square) in 45 oxide glasses and dense films.", "g_per_cm3": 4.68}, "thermal_conductivity": {"method": "Calculated by the harmonic theory of Allen and Feldman, in r²SCAN+rVV10 without spin, by our plane-wave PAW DFT code. That relaxed the cell's atoms again at its volume, to 0.003 eV/Å, and found its force constants by perturbation theory, at 500 eV and Γ. They were interpolated to 4×4×4 wavevectors, with the long-ranged forces of the Born charges. A mode's diffusivity sums its couplings to the others by the heat flux, and we gave that sum's delta function a Gaussian's standard deviation of 1.2 meV, which is four spacings of the lower half of the modes. The modes have Bose–Einstein statistics, and the structure is frozen at every temperature. Anharmonicity, the long free paths of sound waves, any electrons' heat and a film's interfaces are left out.", "known_error": "It usually reads low, and it failed its check on films. For about 55 bulk oxide glasses at room temperature, it gave a median 0.8 of the measured value, and 0.65 to 1.1 for eight in ten. About a quarter of those were measured as diffusivities, which we multiplied by our own heat capacities. For 19 oxide and nitride films the median was 0.8 too, but that range was 0.5 to 1.6, and it predicted the changes between one laboratory's films no better than assuming none. In–Zn and In–Ga–Zn oxides read 0.45 to 0.75, and no oxide of Hf or Zr could be checked. Other temperatures are nearly unchecked, and the cold values can be much lower still, as Si₃N₄'s was at 100 K.", "at_300_k_w_per_m_k": 0.976, "along_x_y_and_z_at_300_k_w_per_m_k": [0.897, 0.98, 1.05], "by_temperature_w_per_m_k": {"100 K": 0.443, "150 K": 0.646, "200 K": 0.794, "250 K": 0.9, "300 K": 0.976, "400 K": 1.07, "500 K": 1.12, "600 K": 1.16}}, "dielectric_response": {"method": "Perturbation theory in r²SCAN+rVV10 by our DFT code, on a shifted 2×2×2 mesh, with the ions' part from the harmonic modes at Γ. One soft mode can dominate that part in a cell.", "known_error": "These weren't themselves checked against measurements. In 356 oxide cells both constants were a median 2% above those of a method in VASP, whose static constant erred by about 25% against measured oxides. That one was 1.6 to 1.8 times too high for five of nine films with much La or Zr, and only 0.4 to 0.6 of the four highest measured constants, those of Nb₂O₅, SrTa₂O₆, LaLuO₃ and a bismuth borate.", "electronic_dielectric_constant": 5.03, "static_dielectric_constant": 26.4, "mean_born_charges_e": {"La": 4.49, "O": -2.53, "Ti": 4.85}}, "run_times": ["r²SCAN+rVV10 relaxation, perturbation theory with a field and Allen–Feldman sums in our DFT code (98 atoms): 496 s on 16 vCPUs (AMD EPYC)."]}